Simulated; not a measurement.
{"material": "Al(001) on TeO₂(101) (paratellurite structure)", "family": "metal films on ceramics with which they would react", "design": {"metal": "Al(001)", "substrate": "TeO2(101)"}, "interface": "Al(001) on TeO₂(101) (paratellurite structure)", "metal_structure": "fcc", "model": "A clean film on a clean face, at 0 K. It is strained to a common cell with at least six of its atoms to a layer, and never to a smaller one or a multiple of that, even where the two lattices match, so it usually meets the face at many different sites. The work of adhesion is the work to part them, or twice the metal's surface energy if that is less. The contact angle follows from it by the Young–Dupré equation.", "method": "r²SCAN+rVV10 with PAW at 450 eV, in the DFT code. The learned potential PET-MAD searched for the face's reconstruction and the film's placing, and DFT relaxed the lowest that it found, with the ceramic's lower half held and the film's outer layers rigid. There is no dipole correction. Each material's crystal and surface energy, and an insulator's band edges, were calculated once beforehand, and aren't among this design's timed runs.", "check_against_measurements": {"summary": "This method failed its check. On 45 pairs that would react, changes in the work of adhesion were 1.3 J/m² from those of liquid drops, mostly read at second hand, where 0.45 was allowed and predicting none gives 0.94. Under half of the large changes had the right sign. The drops' works were divided by 0.78, for temperature. A real drop lies on the products of its reaction, while this film lies on the unreacted crystal. The angle was not scored, and the height and any barrier are unchecked.", "properties": {}}, "known_limit": "The work to part is the strained film's, while the metal's surface energy is the unstrained one. The contact angle, the cap on the work of adhesion and any interface energy therefore mix the two, and may be biased where the strain changes the film's area by over 5%, as it does in this cell. The size of that bias wasn't calculated.", "caution": "Some of these results are doubtful; see the notes after them.", "work_of_adhesion_J_per_m2": 2.39, "work_to_part_J_per_m2": 3.08, "work_to_part_before_sides_relax_J_per_m2": 9.84, "work_to_part_by_PET_MAD_J_per_m2": 2.11, "given_back_as_sides_relax_J_per_m2": {"film": 0.77, "ceramic": 6.0}, "contact_angle_degrees": 0, "metal_surface_energy_J_per_m2": 1.2, "ceramic_surface_energy_mean_of_both_faces_J_per_m2": 0.53, "first_layer_above_highest_ceramic_atom_angstrom": 0.57, "first_layer_to_nearest_ceramic_atom": {"Al–Te": {"least_angstrom": 2.57, "mean_angstrom": 3.33, "film_atoms": 15, "film_atoms_near_the_least": 7, "near_means_within_angstrom": 0.35}, "Al–O": {"least_angstrom": 1.71, "mean_angstrom": 2.37, "film_atoms": 15, "film_atoms_near_the_least": 10, "near_means_within_angstrom": 0.35}}, "in_the_top_angstrom_of_a_cell_of_the_bare_face": "3 O and 2 Te", "area_angstrom2": 129.4, "film_principal_strains": [0.0644, 0.0183], "angle_as_laid_between_film_shortest_in_plane_bond_and_face_shortest_repeat_degrees": 0.0, "k_mesh": [3, 2, 1], "electron_barrier_with_HSE06_edges_eV": 2.31, "ceramic_HSE06_gap_on_its_mesh_eV": 4.25, "barrier_range_over_the_middle_atoms_eV": 1.49, "barrier_definition": "The bulk's HSE06 conduction edge, lined up on the electrostatic potential at the slab's middle atoms, less the slab's r²SCAN+rVV10 Fermi level. The range is the span of those atoms' line-ups. That span is between single sites of a thin, relaxed slab, and isn't the mean's error. In 173 test designs the innermost atoms alone moved the mean by at most about 0.25 eV.", "bulk_HSE06_and_r2SCAN_edges_seconds_on_16_CPUs": 32, "crystals": ["TeO₂ is indexed in P41212, with a = 4.788 Å, c = 7.630 Å, as DFT relaxed it. It started from the Crystallography Open Database's entry 1530871, which PET-MAD relaxed first."], "structure_relaxed_by_PET_MAD": {"cell_angstrom": [[-9.008, 0.0, 0.0], [0.0, -14.363, 0.0], [0.0, 0.0, 30.692]], "elements": ["Te", "Te", "Te", "O", "O", "O", "O", "O", "O", "O", "O", "O", "Te", "Te", "Te", "O", "O", "O", "O", "O", "O", "Te", "Te", "Te", "O", "O", "O", "O", "O", "O", "O", "O", "O", "Te", "Te", "Te", "Te", "Te", "Te", "O", "O", "O", "O", "O", "O", "O", "O", "O", "Te", "Te", "Te", "O", "O", "O", "O", "O", "O", "Te", "Te", "Te", "O", "O", "O", "O", "O", "O", "O", "O", "O", "Te", "Te", "Te", "Te", "Te", "Te", "O", "O", "O", "O", "O", "O", "O", "O", "O", "Te", "Te", "Te", "O", "O", "O", "O", "O", "O", "Te", "Te", "Te", "O", "O", "O", "O", "O", "O", "O", "O", "O", "Te", "Te", "Te", "Al", "Al", "Al", "Al", "Al", "Al", "Al", "Al", "Al", "Al", "Al", "Al", "Al", "Al", "Al", "Al", "Al", "Al", "Al", "Al", "Al", "Al", "Al", "Al", "Al", "Al", "Al", "Al", "Al", "Al", "Al", "Al", "Al", "Al", "Al", "Al", "Al", "Al", "Al", "Al", "Al", "Al", "Al", "Al", "Al", "Al", "Al", "Al", "Al", "Al", "Al", "Al", "Al", "Al", "Al", "Al", "Al", "Al", "Al", "Al"], "positions_angstrom": [[-6.805, -9.536, 5.586], [-6.805, -4.748, 5.586], [-6.805, -14.324, 5.586], [-8.862, -5.512, 5.708], [-8.862, -0.725, 5.708], [-8.862, -10.3, 5.708], [-5.053, -8.702, 5.5], [-5.053, -3.915, 5.5], [-5.053, -13.49, 5.5], [-2.329, -8.874, 5.995], [-2.329, -4.086, 5.995], [-2.329, -13.661, 5.995], [-3.59, -7.512, 6.303], [-3.59, -2.725, 6.303], [-3.59, -12.3, 6.303], [-7.541, -8.177, 6.652], [-7.541, -3.389, 6.652], [-7.541, -12.964, 6.652], [-6.134, -5.863, 7.036], [-6.134, -1.076, 7.036], [-6.134, -10.651, 7.036], [-0.887, -4.992, 7.188], [-0.887, -0.204, 7.188], [-0.887, -9.779, 7.188], [-2.133, -6.391, 7.422], [-2.133, -1.604, 7.422], [-2.133, -11.179, 7.422], [-8.699, -6.436, 8.345], [-8.699, -1.649, 8.345], [-8.699, -11.224, 8.345], [-4.24, -7.904, 8.042], [-4.24, -3.116, 8.042], [-4.24, -12.692, 8.042], [-6.954, -7.071, 8.329], [-6.954, -2.284, 8.329], [-6.954, -11.859, 8.329], [-3.885, -9.474, 9.475], [-3.885, -4.686, 9.475], [-3.885, -14.261, 9.475], [-6.538, -5.468, 9.624], [-6.538, -0.68, 9.624], [-6.538, -10.256, 9.624], [-2.103, -8.919, 9.65], [-2.103, -4.131, 9.65], [-2.103, -13.707, 9.65], [-8.51, -8.469, 10.205], [-8.51, -3.682, 10.205], [-8.51, -13.257, 10.205], [-0.969, -7.296, 10.493], [-0.969, -2.509, 10.493], [-0.969, -12.084, 10.493], [-4.771, -8.334, 10.691], [-4.771, -3.546, 10.691], [-4.771, -13.122, 10.691], [-3.42, -5.888, 11.219], [-3.473, -1.03, 11.256], [-3.458, -10.64, 11.136], [-7.156, -4.907, 11.32], [-7.143, -0.118, 11.347], [-7.17, -9.725, 11.324], [-8.612, -6.081, 11.654], [-8.619, -1.274, 11.682], [-8.664, -10.857, 11.644], [-6.05, -6.443, 12.188], [-6.083, -1.702, 12.238], [-6.127, -11.349, 12.127], [-1.534, -7.893, 12.228], [-1.509, -3.059, 12.226], [-1.518, -12.71, 12.217], [-4.297, -7.122, 12.384], [-4.283, -2.351, 12.424], [-4.321, -11.875, 12.356], [-1.384, -9.499, 13.575], [-1.429, -4.881, 13.522], [-1.422, -14.358, 13.419], [-3.84, -6.028, 14.116], [-4.017, -1.257, 14.235], [-4.139, -10.475, 13.916], [-8.567, -8.839, 13.944], [-8.626, -4.113, 14.023], [-8.651, -13.658, 13.873], [-5.849, -8.296, 14.26], [-5.528, -3.775, 13.977], [-5.484, -13.228, 13.931], [-7.895, -7.09, 14.461], [-7.96, -2.407, 14.551], [-7.894, -11.97, 14.547], [-2.332, -8.65, 14.873], [-2.365, -3.939, 14.809], [-2.432, -13.439, 14.679], [-0.625, -6.327, 14.712], [-0.534, -1.548, 14.942], [-0.488, -11.084, 14.906], [-4.531, -4.673, 15.272], [-4.525, 0.26, 15.264], [-4.734, -9.361, 15.314], [-6.099, -5.743, 15.823], [-6.338, -0.499, 15.835], [-6.249, -10.493, 15.9], [-3.535, -6.699, 17.498], [-5.09, -1.436, 18.235], [-5.127, -11.154, 18.416], [-7.905, -7.534, 16.353], [-7.323, -2.887, 17.16], [-7.669, -12.318, 17.409], [-1.638, -7.326, 17.418], [-2.118, -2.574, 17.476], [-2.005, -11.502, 17.449], [-6.485, -15.777, 17.254], [-6.658, -10.941, 17.559], [-7.633, -9.201, 19.374], [-6.776, -6.49, 17.271], [-7.039, -18.476, 18.432], [-4.541, -14.748, 19.591], [-3.903, -12.285, 19.098], [-4.713, -9.618, 19.38], [-4.619, -6.968, 18.904], [-4.363, -17.44, 19.031], [-10.202, -15.032, 19.254], [-8.948, -12.826, 18.452], [-10.664, -9.425, 19.19], [-10.296, -6.239, 19.798], [-10.32, -17.91, 19.743], [-8.905, -16.324, 21.282], [-8.859, -13.434, 21.125], [-9.137, -10.678, 21.141], [-8.866, -7.792, 21.295], [-8.197, -4.791, 20.889], [-6.022, -16.484, 21.284], [-6.049, -13.497, 21.319], [-6.166, -10.63, 21.373], [-6.024, -7.779, 21.242], [-5.56, -5.072, 20.617], [-3.019, -16.349, 21.278], [-2.714, -13.534, 21.216], [-3.05, -10.71, 21.274], [-3.063, -7.761, 21.238], [-2.993, -4.836, 21.345], [-7.501, -14.926, 23.197], [-7.501, -12.054, 23.197], [-7.501, -9.181, 23.197], [-7.501, -6.309, 23.197], [-7.501, -17.799, 23.197], [-4.498, -14.926, 23.197], [-4.498, -12.054, 23.197], [-4.498, -9.181, 23.197], [-4.498, -6.309, 23.197], [-4.498, -17.799, 23.197], [-10.503, -14.926, 23.197], [-10.503, -12.054, 23.197], [-10.503, -9.181, 23.197], [-10.503, -6.309, 23.197], [-10.503, -17.799, 23.197], [-9.002, -16.363, 25.192], [-9.002, -13.49, 25.192], [-9.002, -10.618, 25.192], [-9.002, -7.745, 25.192], [-9.002, -4.872, 25.192], [-5.999, -16.363, 25.192], [-5.999, -13.49, 25.192], [-5.999, -10.618, 25.192], [-5.999, -7.745, 25.192], [-5.999, -4.872, 25.192], [-2.997, -16.363, 25.192], [-2.997, -13.49, 25.192], [-2.997, -10.618, 25.192], [-2.997, -7.745, 25.192], [-2.997, -4.872, 25.192]]}, "structure_relaxed_by_DFT": {"cell_angstrom": [[-9.008, 0.0, 0.0], [0.0, -14.363, 0.0], [0.0, 0.0, 30.692]], "elements": ["Te", "Te", "Te", "O", "O", "O", "O", "O", "O", "O", "O", "O", "Te", "Te", "Te", "O", "O", "O", "O", "O", "O", "Te", "Te", "Te", "O", "O", "O", "O", "O", "O", "O", "O", "O", "Te", "Te", "Te", "Te", "Te", "Te", "O", "O", "O", "O", "O", "O", "O", "O", "O", "Te", "Te", "Te", "O", "O", "O", "O", "O", "O", "Te", "Te", "Te", "O", "O", "O", "O", "O", "O", "O", "O", "O", "Te", "Te", "Te", "Te", "Te", "Te", "O", "O", "O", "O", "O", "O", "O", "O", "O", "Te", "Te", "Te", "O", "O", "O", "O", "O", "O", "Te", "Te", "Te", "O", "O", "O", "O", "O", "O", "O", "O", "O", "Te", "Te", "Te", "Al", "Al", "Al", "Al", "Al", "Al", "Al", "Al", "Al", "Al", "Al", "Al", "Al", "Al", "Al", "Al", "Al", "Al", "Al", "Al", "Al", "Al", "Al", "Al", "Al", "Al", "Al", "Al", "Al", "Al", "Al", "Al", "Al", "Al", "Al", "Al", "Al", "Al", "Al", "Al", "Al", "Al", "Al", "Al", "Al", "Al", "Al", "Al", "Al", "Al", "Al", "Al", "Al", "Al", "Al", "Al", "Al", "Al", "Al", "Al"], "positions_angstrom": [[-6.805, -9.536, 5.586], [-6.805, -4.748, 5.586], [-6.805, -14.324, 5.586], [-8.862, -5.512, 5.708], [-8.862, -0.725, 5.708], [-8.862, -10.3, 5.708], [-5.053, -8.702, 5.5], [-5.053, -3.915, 5.5], [-5.053, -13.49, 5.5], [-2.329, -8.874, 5.995], [-2.329, -4.086, 5.995], [-2.329, -13.661, 5.995], [-3.59, -7.512, 6.303], [-3.59, -2.725, 6.303], [-3.59, -12.3, 6.303], [-7.541, -8.177, 6.652], [-7.541, -3.389, 6.652], [-7.541, -12.964, 6.652], [-6.134, -5.863, 7.036], [-6.134, -1.076, 7.036], [-6.134, -10.651, 7.036], [-0.887, -4.992, 7.188], [-0.887, -0.204, 7.188], [-0.887, -9.779, 7.188], [-2.133, -6.391, 7.422], [-2.133, -1.604, 7.422], [-2.133, -11.179, 7.422], [-8.699, -6.436, 8.345], [-8.699, -1.649, 8.345], [-8.699, -11.224, 8.345], [-4.24, -7.904, 8.042], [-4.24, -3.116, 8.042], [-4.24, -12.692, 8.042], [-6.954, -7.071, 8.329], [-6.954, -2.284, 8.329], [-6.954, -11.859, 8.329], [-3.885, -9.474, 9.475], [-3.885, -4.686, 9.475], [-3.885, -14.261, 9.475], [-6.538, -5.468, 9.624], [-6.538, -0.68, 9.624], [-6.538, -10.256, 9.624], [-2.103, -8.919, 9.65], [-2.103, -4.131, 9.65], [-2.103, -13.707, 9.65], [-8.51, -8.469, 10.205], [-8.51, -3.682, 10.205], [-8.51, -13.257, 10.205], [-0.969, -7.296, 10.493], [-0.969, -2.509, 10.493], [-0.969, -12.084, 10.493], [-4.771, -8.334, 10.691], [-4.771, -3.546, 10.691], [-4.771, -13.122, 10.691], [-3.411, -5.894, 11.114], [-3.443, -1.128, 11.188], [-3.485, -10.636, 11.22], [-7.158, -4.879, 11.309], [-7.182, -0.16, 11.341], [-7.175, -9.731, 11.336], [-8.596, -6.066, 11.655], [-8.665, -1.295, 11.604], [-8.671, -10.85, 11.624], [-6.03, -6.435, 12.13], [-6.093, -1.75, 12.136], [-6.109, -11.293, 12.144], [-1.543, -7.839, 12.208], [-1.626, -3.085, 12.19], [-1.662, -12.611, 12.17], [-4.28, -7.059, 12.341], [-4.316, -2.335, 12.347], [-4.338, -11.906, 12.357], [-1.376, -9.531, 13.545], [-1.246, -4.802, 13.433], [-1.437, -14.322, 13.435], [-3.952, -5.439, 13.804], [-3.968, -1.053, 13.925], [-4.042, -10.778, 14.105], [-8.581, -8.765, 13.878], [-8.528, -3.936, 13.609], [-8.678, -13.506, 13.638], [-5.625, -8.436, 14.04], [-4.502, -3.419, 15.899], [-5.77, -13.286, 14.165], [-7.799, -7.108, 14.447], [-8.006, -2.316, 14.67], [-8.006, -11.948, 14.614], [-2.435, -8.605, 14.734], [-2.052, -3.969, 14.897], [-2.371, -13.434, 14.746], [-0.428, -6.208, 14.795], [-0.616, -1.33, 14.808], [-0.622, -10.947, 14.889], [-3.723, -5.118, 15.654], [-4.622, 0.135, 15.244], [-4.666, -9.444, 15.261], [-5.486, -5.903, 15.985], [-6.007, -1.104, 15.963], [-6.28, -10.41, 15.906], [-5.143, -7.668, 18.262], [-4.65, -1.664, 18.377], [-5.118, -10.603, 18.404], [-7.539, -7.636, 16.264], [-6.296, -3.47, 18.189], [-7.555, -12.114, 17.958], [-1.298, -8.058, 17.684], [-1.223, -1.992, 17.555], [-2.153, -12.249, 17.694], [-5.474, -16.799, 16.949], [-6.714, -10.672, 17.567], [-8.166, -9.006, 19.308], [-6.33, -6.778, 17.198], [-7.197, -19.234, 18.876], [-4.664, -14.737, 19.602], [-4.387, -11.923, 19.42], [-5.086, -9.088, 19.4], [-4.888, -6.37, 19.581], [-5.086, -17.427, 19.525], [-10.653, -14.656, 19.505], [-8.793, -12.157, 19.13], [-10.928, -10.05, 19.273], [-10.812, -6.269, 19.636], [-10.726, -17.761, 19.65], [-9.263, -16.277, 21.422], [-9.223, -13.413, 21.407], [-9.29, -10.512, 21.371], [-9.279, -7.63, 21.405], [-8.999, -4.791, 21.17], [-6.309, -16.147, 21.47], [-6.283, -13.3, 21.304], [-6.305, -10.52, 21.431], [-6.393, -7.677, 21.427], [-6.261, -4.734, 21.44], [-3.232, -16.243, 21.451], [-3.187, -13.351, 21.467], [-3.347, -10.468, 21.441], [-3.338, -7.671, 21.4], [-3.398, -4.697, 21.322], [-7.794, -14.793, 23.293], [-7.794, -11.921, 23.293], [-7.794, -9.048, 23.293], [-7.794, -6.176, 23.293], [-7.794, -17.666, 23.293], [-4.792, -14.793, 23.293], [-4.792, -11.921, 23.293], [-4.792, -9.048, 23.293], [-4.792, -6.176, 23.293], [-4.792, -17.666, 23.293], [-10.797, -14.793, 23.293], [-10.797, -11.921, 23.293], [-10.797, -9.048, 23.293], [-10.797, -6.176, 23.293], [-10.797, -17.666, 23.293], [-9.296, -16.23, 25.287], [-9.296, -13.357, 25.287], [-9.296, -10.485, 25.287], [-9.296, -7.612, 25.287], [-9.296, -4.74, 25.287], [-6.293, -16.23, 25.287], [-6.293, -13.357, 25.287], [-6.293, -10.485, 25.287], [-6.293, -7.612, 25.287], [-6.293, -4.74, 25.287], [-3.29, -16.23, 25.287], [-3.29, -13.357, 25.287], [-3.29, -10.485, 25.287], [-3.29, -7.612, 25.287], [-3.29, -4.74, 25.287]]}, "work_of_adhesion_is_capped": "The calculated work to part is larger than the metal's own work of cohesion, so the work of adhesion is the latter. The work to part is the interface's, and a margin of under about 0.1 J/m² doesn't settle which would break first.", "notes_on_the_results": {"warnings": ["This interface has reacted: the film has pulled 4 O and 3 Te out of place, breaking each one's shortest bond to the ceramic. So these works are not those of an intact interface.", "The first layer's atoms have moved sideways against one another by 1.1 Å in rms, so that layer has turned or rearranged under the rest of the film, and the results are for that structure. In PET-MAD this placing takes 2.11 J/m² to part, against a median of 1.59 for all 16.", "The first layer has been pulled out of shape. For 3 of its 15 Al, the nearest atom of the film's other layers is 3.89 to 4.64 Å away, against 2.88 Å as it was laid. Parting the film just behind that layer wasn't calculated.", "The ceramic's top, from which the height is taken, is at its highest O, and 2.08 Å above the bare face's. Of the atoms in its outer 1 Å, 9 of 10 O have risen by 0.13 to 2.09 Å, 4 of 6 Te have risen by 0.14 to 1.47 Å and 2 of 6 Te have sunk by 0.26 to 0.27 Å. The rest have kept their heights within 0.1 Å.", "Relaxed from where they part, the two sides would give 4.22 J/m². The work to part is less, since a side lies lower when it's relaxed as it was first made.", "The ceramic itself would cleave for less than the work of adhesion, at 1.06 J/m².", "In every placing that PET-MAD tried, some atom left its layer, so this interface is not abrupt.", "By PET-MAD's energies of known phases, these two would react, by 1.83 eV an atom. This is their contact before any new phase has grown."]}, "run_times": ["search of a film's placings with PET-MAD (168 atoms): 619 s on 16 vCPUs (AMD EPYC).", "r²SCAN+rVV10 relaxation of a slab, 10 runs (60 to 168 atoms): 30 to 2,231 s each on 16 vCPUs (AMD EPYC, Intel Xeon).", "r²SCAN+rVV10 levels of a slab (168 atoms): 110 s on 16 vCPUs (AMD EPYC)."]}